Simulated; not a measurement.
{"material": "amorphous Si₈₁B₁₉ oxynitride with 68% N", "nominal_atomic_percent": {"B": 7.85, "N": 39.92, "O": 18.79, "Si": 33.45}, "how_its_cells_were_made": "The learned potential PET-MAD-S 1.6 cooled 6 melts of about 100 atoms (starting temperature 3700 to 4400 K) at 100 to 120 K/ps, with its pressure corrected to DFT's, to 45% of their starting temperature, and then to 300 K in a few ps. VASP, in r²SCAN+rVV10 without spin, then relaxed each glass's atoms and volume at 0 K. Springs kept the hot anions from pairing. So fast a quench leaves more disorder than a real glass has, and the composition may really crystallise or unmix.", "cell": "Number 6 of 6. One cell's values scatter about the glass's.", "atoms_in_the_cell": {"B": 8, "N": 40, "O": 18, "Si": 33}, "structure": {"method": "A learned potential's quench, last relaxed in r²SCAN+rVV10 by our DFT code.", "cubic_cell_side_angstrom": 10.383, "positions_angstrom": {"B": [[4.94, 10.0, 6.92], [8.62, 0.72, 0.68], [5.02, 4.79, 7.33], [2.93, 7.5, 9.6], [5.55, 4.05, 9.3], [9.23, 7.59, 9.19], [1.09, 2.55, 2.99], [3.59, 9.61, 9.91]], "N": [[2.65, 4.35, 0.39], [4.62, 7.29, 4.35], [5.82, 8.83, 7.17], [4.37, 4.66, 8.65], [2.06, 6.49, 9.98], [1.11, 8.86, 7.09], [2.44, 9.86, 8.93], [1.32, 2.32, 1.57], [10.21, 8.58, 9.54], [8.73, 6.56, 10.06], [5.67, 9.78, 4.0], [8.29, 2.42, 8.04], [5.57, 2.7, 9.81], [9.12, 8.9, 5.82], [6.06, 3.67, 2.25], [2.33, 6.66, 2.47], [4.03, 2.37, 1.75], [7.33, 7.21, 5.7], [0.12, 4.94, 1.31], [6.15, 8.75, 1.28], [8.85, 1.96, 1.36], [7.63, 0.37, 9.99], [6.23, 0.98, 1.8], [5.14, 6.27, 1.84], [10.14, 3.0, 3.21], [10.1, 0.78, 8.51], [4.88, 1.08, 7.33], [5.08, 2.1, 4.4], [3.72, 4.58, 3.72], [3.67, 8.32, 0.17], [5.21, 6.06, 6.75], [5.83, 7.13, 9.44], [0.55, 8.27, 4.2], [6.88, 4.67, 9.03], [8.29, 7.43, 7.99], [3.75, 9.55, 6.13], [3.42, 7.58, 8.17], [5.82, 3.6, 6.85], [8.16, 8.63, 3.19], [4.76, 0.08, 9.91]], "O": [[3.01, 9.13, 3.5], [10.29, 3.2, 9.83], [7.65, 1.55, 3.95], [1.92, 5.1, 7.85], [1.31, 9.14, 1.62], [7.72, 10.28, 7.27], [6.38, 5.36, 4.14], [9.83, 0.33, 3.69], [8.28, 4.81, 6.8], [3.02, 2.07, 9.55], [9.31, 10.03, 1.15], [2.07, 2.51, 3.97], [7.91, 5.67, 1.98], [9.99, 7.44, 1.67], [3.38, 3.18, 6.1], [10.23, 6.35, 6.41], [0.18, 3.45, 7.16], [1.49, 4.83, 5.28]], "Si": [[2.61, 3.78, 4.79], [10.2, 3.12, 1.19], [2.74, 2.68, 0.72], [8.51, 6.38, 6.57], [4.59, 3.22, 3.13], [6.21, 10.27, 0.47], [5.15, 7.54, 0.62], [8.29, 0.76, 8.46], [9.08, 1.7, 3.13], [0.24, 8.16, 5.86], [2.75, 8.96, 7.42], [4.5, 1.53, 9.03], [6.45, 5.27, 2.5], [7.29, 6.31, 9.21], [7.35, 3.73, 7.63], [5.65, 2.47, 1.13], [6.63, 8.85, 2.9], [10.29, 8.82, 0.88], [4.84, 2.39, 6.12], [5.07, 7.41, 7.87], [1.75, 8.26, 2.94], [6.16, 1.02, 3.57], [9.98, 2.54, 8.41], [9.27, 6.06, 1.23], [1.71, 5.64, 1.1], [5.89, 6.47, 5.22], [0.82, 4.86, 6.73], [9.38, 9.21, 4.12], [4.21, 8.98, 4.55], [3.88, 6.22, 3.1], [0.71, 9.76, 8.57], [2.79, 5.06, 9.22], [7.59, 8.71, 6.75]]}}, "density": {"method": "The volume that VASP's r²SCAN+rVV10 gave after the learned potential's quench.", "known_error": "It was 4% from the measured density (root mean square) in 45 oxide glasses and dense films.", "g_per_cm3": 2.76}, "thermal_conductivity": {"method": "Calculated by the harmonic theory of Allen and Feldman, in r²SCAN+rVV10 without spin, by our plane-wave PAW DFT code. That relaxed the cell's atoms again at its volume, to 0.003 eV/Å, and found its force constants by perturbation theory, at 500 eV and Γ. They were interpolated to 4×4×4 wavevectors, with the long-ranged forces of the Born charges. A mode's diffusivity sums its couplings to the others by the heat flux, and we gave that sum's delta function a Gaussian's standard deviation of 1.9 meV, which is four spacings of the lower half of the modes. The modes have Bose–Einstein statistics, and the structure is frozen at every temperature. Anharmonicity, the long free paths of sound waves, any electrons' heat and a film's interfaces are left out.", "known_error": "It usually reads low, and it failed its check on films. For about 55 bulk oxide glasses at room temperature, it gave a median 0.8 of the measured value, and 0.65 to 1.1 for eight in ten. About a quarter of those were measured as diffusivities, which we multiplied by our own heat capacities. For 19 oxide and nitride films the median was 0.8 too, but that range was 0.5 to 1.6, and it predicted the changes between one laboratory's films no better than assuming none. In–Zn and In–Ga–Zn oxides read 0.45 to 0.75, and no oxide of Hf or Zr could be checked. Other temperatures are nearly unchecked, and the cold values can be much lower still, as Si₃N₄'s was at 100 K.", "cautions": ["Some of these results are doubtful; see the notes after them."], "at_300_k_w_per_m_k": 1.21, "along_x_y_and_z_at_300_k_w_per_m_k": [1.26, 1.22, 1.15], "by_temperature_w_per_m_k": {"100 K": 0.436, "150 K": 0.706, "200 K": 0.92, "250 K": 1.08, "300 K": 1.21, "400 K": 1.38, "500 K": 1.49, "600 K": 1.56}, "notes_on_the_results": {"cautions": ["In this cell, halving or doubling the Gaussian changes the value at 100 K by 11%."]}}, "dielectric_response": {"method": "Perturbation theory in r²SCAN+rVV10 by our DFT code, on a shifted 2×2×2 mesh, with the ions' part from the harmonic modes at Γ. One soft mode can dominate that part in a cell.", "known_error": "These weren't themselves checked against measurements. In 356 oxide cells both constants were a median 2% above those of a method in VASP, whose static constant erred by about 25% against measured oxides. That one was 1.6 to 1.8 times too high for five of nine films with much La or Zr, and only 0.4 to 0.6 of the four highest measured constants, those of Nb₂O₅, SrTa₂O₆, LaLuO₃ and a bismuth borate.", "electronic_dielectric_constant": 3.47, "static_dielectric_constant": 6.76, "mean_born_charges_e": {"B": 2.05, "N": -2.26, "O": -1.91, "Si": 3.29}}, "run_times": ["r²SCAN+rVV10 relaxation, perturbation theory with a field and Allen–Feldman sums in our DFT code (99 atoms): 336 s on 16 vCPUs (AMD EPYC)."]}